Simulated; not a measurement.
{"layers_of": "CH", "formula": "CH", "series": "Only the coverage changes.", "face": "C54-TiSi₂(131)", "about": "Part of a network of reactions for the thermal atomic layer deposition of TiSi2 on itself. The slab was cut from the crystal at rev-vdW-DF2's lattice (a = 4.805, b = 8.267, c = 8.541 Å), and is 7.5 Å thick, with its lowest 50% of atoms held and Si and Ti outermost. In rev-vdW-DF2 its surface energy is 10% above that of the lowest face that was tried, (111), at chemical potentials midway between those of the film's equilibria with its two neighbouring solids. In rev-vdW-DF2's tests of this slab with Cl, CO and an adatom, a finer k-mesh than the energies' moved an energy of adsorption by up to 0.01 eV (0.8%), a wider cell (where the site was the same) by 0.008 eV (0.5%), and more held layers by 0.01 eV (0.7%), where the percentages are of those energies' mean size. By rev-vdW-DF2's static energies this ending would take up more Si even at the film's Si-poor limit, so a lone fragment here binds to a face that would probably be partly covered. The film is taken to be this form of the crystal, though it may grow in another, or be amorphous.", "method": "Plane-wave PAW DFT in our DFT code. rev-vdW-DF2 made the structures and vibrations, from starts that learned potentials proposed, and r²SCAN+rVV10, optB88-vdW and RPBE are single points on those structures. optB88-vdW is close kin to rev-vdW-DF2, so their agreement shows little. RPBE has no dispersion, so it binds large fragments too weakly, to the slab and to each other. A star marks what is adsorbed. Energies are electronic, with no zero-point energy unless they say so. PET-MAD ran with D3 dispersion. The slab is Ti24Si48, with its lowest 36 atoms held, in a cell of 1.11 nm² by 22.5 Å, with a dipole correction. Its k-mesh is 2×2 shifted for structures and 3×3 shifted for energies, which are extrapolated from a Gaussian smearing of 0.2 eV. Each energy had a search for lower electronic states. rev-vdW-DF2's also tested for a magnet, and the other methods have spin only where it found one. Each layer is the lowest that was found with every copy whole and touching the slab, and with no atom of the slab over about 1.8 Å from its site. It has to repeat with the cell, so an order that doesn't fit is missed. Copies may not come within bonding distance, of about 1.25 single bonds, except by metal, Si or B atoms, or as bare P. Nothing here tests a layer against breaking up, or against a compound of the film.", "known_errors": ["Against 9 binding energies of H, O and small molecules on Ru, Rh and Ir, derived from measurements, the mean absolute error was 0.33 eV (29% of the mean size) in rev-vdW-DF2, 0.49 (43%) in r²SCAN+rVV10, 0.33 (29%) in optB88-vdW and 0.29 (25%) in RPBE. In rev-vdW-DF2, all of them were too strong. RPBE's error is mostly that of NH₃ and two alkanes, which it binds too weakly or not at all. In rev-vdW-DF2, 7 differences between them of over 0.2 eV (0.61 on average) were 25% off, and 100% had the right sign. So rev-vdW-DF2 missed our pass mark (0.2 eV and 25%, with differences under 50% off and 85% right in sign). Trends between faces are barely tested. No measured case had a halogen, a precursor or a large ligand, or was on Mo or a compound.", "Against the 7 densest layers seen in vacuum on Ru and Rh, the mean absolute error was 0.10 of a layer (17% of the mean size) in rev-vdW-DF2, 0.14 (23%) in r²SCAN+rVV10, 0.10 (17%) in optB88-vdW and 0.08 (14%) in RPBE. Ours end where one more molecule binds by under 30 kT, partly at assumed temperatures, and Cl's and Br's were 56% and 31% too dense in rev-vdW-DF2, though slow sticking may limit the measured ones. Against 2 measured falls of binding with coverage on Ru, the mean absolute error was 0.18 eV (41% of the mean size) in rev-vdW-DF2, 0.15 (34%) in r²SCAN+rVV10, 0.18 (40%) in optB88-vdW and 0.07 (16%) in RPBE. So rev-vdW-DF2 met our pass mark (20% in the layers, and 0.2 eV and 50% in the falls). No measured case was of a large ligand, or on Mo or a compound.", "For 42 random fragments and faces, a search twice as long from another seed differed by 0.010 eV a copy on average over 216 counts (4% of their mean change with coverage), and 0.24 at worst, where no atom of the slab had moved by over 0.8 Å. Where one had, it was 0.037 eV a copy on average over 69 counts (11% of their mean change with coverage), and 0.23 at worst.", "In 54 random cases with no spin in the narrower cells, VASP's r²SCAN+rVV10 gave the changes in a copy's mean energy with coverage within 0.011 eV of this program's on average (2.4% of their mean size), and 0.05 eV at worst."], "search": "At each count the learned potential PET-MAD began 64 to 96 relaxations, of ordered and random arrangements and of changes to the lowest. Another learned potential also ranked the lowest, with short anneals. DFT relaxed up to 5 of each count, and a lower one may exist.", "reaction": "CH4(g) → CH* + 1.5 H2(g)", "how_to_read": "A further copy's energy is the mean for those added since the row before. Structures have z from the clean slab's highest atom. Distances between copies leave out H. Only the last listed copy vibrates, with everything else still, and it needn't be a typical one.", "clean_face_in_rev-vdW-DF2": {"sides_Å": [[11.3, 0.0], [-0.33, 9.78]], "repeats_of_its_smallest_cell": 3, "work_function_eV": 4.38, "highest_atoms_Å": "Si 7.23 2.15 -2.34; Si 3.25 8.67 -2.34; Si 10.89 5.41 -2.34; Ti 9.73 1.04 -2.31; Ti 5.75 7.56 -2.31; Ti 2.09 4.30 -2.31; Si 4.61 3.26 -2.24; Si 0.95 0.00 -2.24; Si 8.27 6.52 -2.24; Si 8.34 4.55 -0.61; Si 4.68 1.29 -0.61; Si 0.70 7.81 -0.61; Ti 10.79 3.55 -0.62; Ti 7.13 0.28 -0.62; Ti 3.15 6.81 -0.62; Si 1.98 2.47 -0.55; Si 9.29 8.99 -0.55; Si 5.63 5.73 -0.55; Si 11.26 1.05 -0.03; Si 7.28 7.57 -0.03; Si 3.62 4.31 -0.03; Ti 6.21 3.27 -0.07; Ti 2.55 0.00 -0.07; Ti 9.87 6.53 -0.07; Si 8.75 2.11 0.00; Si 4.76 8.63 0.00; Si 1.10 5.37 0.00"}, "layers": [{"copies": 1, "per_nm²": 0.9, "each_further_copy_eV": {"rev-vdW-DF2": 0.79, "r²SCAN+rVV10": 0.78, "optB88-vdW": 0.72, "RPBE": 1.21, "range": "0.49 eV, 56% of their mean size (0.07 eV without RPBE)", "signs": "agree"}, "in_rev-vdW-DF2": {"copies_by_their_bonds": {"C to 2 Si and 2 Ti": 1}, "bonds_to_the_slab_Å": {"C–Si": "1.85 to 1.86", "C–Ti": "2.32 to 2.60"}, "mean_bader_charge_e": -1.83, "work_function_eV": 4.27, "largest_move_of_a_slab_atom_Å": 0.54, "the_last_copy's_wavenumbers_cm-1": "258 499 662 671 913 2979", "structure_Å": "C 0.74 11.52 0.61; H 0.87 11.81 1.67"}}, {"copies": 4, "per_nm²": 3.6, "each_further_copy_eV": {"rev-vdW-DF2": 0.87, "r²SCAN+rVV10": 0.89, "optB88-vdW": 0.84, "RPBE": 1.27, "range": "0.43 eV, 44% of their mean size (0.05 eV without RPBE)", "signs": "agree"}, "mean_of_all_copies_eV": {"rev-vdW-DF2": 0.85, "r²SCAN+rVV10": 0.87, "optB88-vdW": 0.81, "RPBE": 1.25}, "in_rev-vdW-DF2": {"copies_by_their_bonds": {"C to 3 Si and 1 Ti": 1, "C to 1 Si and 2 Ti": 1, "C to 2 Si and 2 Ti": 1, "C to 2 Si and 1 Ti": 1}, "bonds_to_the_slab_Å": {"C–Si": "1.82 to 2.16", "C–Ti": "2.09 to 2.63"}, "to_the_nearest_other_copy_Å": "3.11 to 4.14", "mean_bader_charge_e": -1.73, "work_function_eV": 4.05, "largest_move_of_a_slab_atom_Å": 0.73, "the_last_copy_is_bonded": "C to 2 Si and 1 Ti", "the_last_copy's_wavenumbers_cm-1": "243 491 672 692 940 2978", "structure_Å": "C 4.06 2.67 0.66; H 3.90 2.43 1.72; C 11.01 5.00 1.02; H 10.94 4.79 2.10; C 1.10 1.72 0.63; H 1.25 2.00 1.68; C 8.34 8.14 0.66; H 8.52 8.51 1.68"}}, {"copies": 6, "per_nm²": 5.4, "each_further_copy_eV": {"rev-vdW-DF2": 1.05, "r²SCAN+rVV10": 1.19, "optB88-vdW": 1.06, "RPBE": 1.38, "range": "0.33 eV, 28% of their mean size (0.14 eV without RPBE)", "signs": "agree"}, "mean_of_all_copies_eV": {"rev-vdW-DF2": 0.91, "r²SCAN+rVV10": 0.97, "optB88-vdW": 0.89, "RPBE": 1.3}, "in_rev-vdW-DF2": {"copies_by_their_bonds": {"C to 2 Si and 1 Ti": 3, "C to 1 Si and 2 Ti": 1, "C to 3 Si and 1 Ti": 1, "C to 2 Si and 2 Ti": 1}, "bonds_to_the_slab_Å": {"C–Si": "1.81 to 2.08", "C–Ti": "2.09 to 2.56"}, "to_the_nearest_other_copy_Å": "3.03 to 4.08", "mean_bader_charge_e": -1.71, "work_function_eV": 4.04, "largest_move_of_a_slab_atom_Å": 0.42, "the_last_copy_is_bonded": "C to 2 Si and 2 Ti", "the_last_copy's_wavenumbers_cm-1": "291 562 612 676 865 2995", "structure_Å": "C 10.99 5.00 1.07; H 10.91 4.80 2.15; C 6.27 8.78 1.11; H 6.38 9.17 2.12; C 10.12 2.10 1.16; H 10.25 2.37 2.21; C 3.36 2.13 0.60; H 3.37 2.06 1.70; C 0.42 9.15 0.83; H 0.19 8.81 1.85; C 4.76 5.02 0.60; H 4.82 5.27 1.67"}}, {"copies": 8, "per_nm²": 7.2, "each_further_copy_eV": {"rev-vdW-DF2": 1.18, "r²SCAN+rVV10": 1.18, "optB88-vdW": 1.17, "RPBE": 1.65, "range": "0.48 eV, 37% of their mean size (0.01 eV without RPBE)", "signs": "agree"}, "mean_of_all_copies_eV": {"rev-vdW-DF2": 0.98, "r²SCAN+rVV10": 1.03, "optB88-vdW": 0.96, "RPBE": 1.38}, "in_rev-vdW-DF2": {"copies_by_their_bonds": {"C to 1 Si and 2 Ti": 3, "C to 2 Si and 1 Ti": 2, "C to 3 Si and 1 Ti": 2, "C to 2 Si and 2 Ti": 1}, "bonds_to_the_slab_Å": {"C–Si": "1.81 to 2.33", "C–Ti": "2.05 to 2.65"}, "to_the_nearest_other_copy_Å": "2.94 to 3.21", "mean_bader_charge_e": -1.68, "work_function_eV": 3.88, "largest_move_of_a_slab_atom_Å": 0.5, "the_last_copy_is_bonded": "C to 2 Si and 1 Ti", "the_last_copy's_wavenumbers_cm-1": "337 606 637 669 856 3044", "structure_Å": "C 8.55 8.16 0.70; H 8.71 8.51 1.73; C 3.35 2.04 0.56; H 3.37 1.98 1.67; C 3.24 8.15 0.98; H 3.15 8.00 2.07; C 7.12 1.68 1.01; H 7.07 1.47 2.09; C 4.76 4.90 0.64; H 4.80 5.16 1.71; C 0.21 9.12 0.68; H 0.02 8.80 1.71; C 10.97 5.07 1.07; H 10.90 4.85 2.14; C 10.28 2.22 1.20; H 10.41 2.50 2.25"}}, {"copies": 10, "per_nm²": 9.0, "each_further_copy_eV": {"rev-vdW-DF2": 1.57, "r²SCAN+rVV10": 1.68, "optB88-vdW": 1.56, "RPBE": 1.97, "range": "0.41 eV, 24% of their mean size (0.12 eV without RPBE)", "signs": "agree"}, "mean_of_all_copies_eV": {"rev-vdW-DF2": 1.1, "r²SCAN+rVV10": 1.16, "optB88-vdW": 1.08, "RPBE": 1.5}, "in_rev-vdW-DF2": {"copies_by_their_bonds": {"C to 2 Si and 1 Ti": 4, "C to 1 Si and 2 Ti": 3, "C to 3 Si and 1 Ti": 3}, "bonds_to_the_slab_Å": {"C–Si": "1.79 to 2.23", "C–Ti": "1.97 to 2.40"}, "to_the_nearest_other_copy_Å": "2.73 to 3.26", "mean_bader_charge_e": -1.69, "work_function_eV": 3.97, "largest_move_of_a_slab_atom_Å": 0.5, "the_last_copy_is_bonded": "C to 2 Si and 1 Ti", "the_last_copy's_wavenumbers_cm-1": "300 600 647 688 883 3034", "structure_Å": "C 7.02 1.77 1.02; H 7.11 1.47 2.07; C 3.17 8.26 1.05; H 3.14 8.05 2.13; C 7.65 5.81 0.64; H 7.54 5.53 1.70; C 10.68 8.61 0.62; H 10.66 8.38 1.70; C 4.08 2.64 0.58; H 3.96 2.35 1.64; C 10.85 4.98 1.04; H 10.79 4.76 2.11; C 1.37 1.51 0.64; H 1.44 1.84 1.70; C 2.72 5.48 1.19; H 2.85 5.78 2.23; C 6.32 8.74 1.18; H 6.48 9.03 2.23; C 10.06 2.06 1.23; H 10.21 2.39 2.26"}}, {"copies": 12, "per_nm²": 10.9, "mean_of_all_copies_eV": {"rev-vdW-DF2": 1.26, "r²SCAN+rVV10": 1.32, "optB88-vdW": 1.23, "RPBE": 1.71}, "in_rev-vdW-DF2": {"copies_by_their_bonds": {"C to 2 Si and 2 Ti": 4, "C to 2 Si and 1 Ti": 4, "C to 1 Si and 2 Ti": 2, "C to 3 Si": 1, "C to 3 Si and 1 Ti": 1}, "bonds_to_the_slab_Å": {"C–Si": "1.76 to 2.10", "C–Ti": "2.01 to 2.46"}, "to_the_nearest_other_copy_Å": "2.75 to 3.00", "mean_bader_charge_e": -1.77, "work_function_eV": 3.83, "largest_move_of_a_slab_atom_Å": 1.15, "the_last_copy_is_bonded": "C to 2 Si and 1 Ti", "the_last_copy's_wavenumbers_cm-1": "275 638 677 721 881 3063", "structure_Å": "C 0.87 6.66 0.55; H 0.96 6.83 1.63; C 4.35 5.01 0.62; H 4.48 5.23 1.69; C 9.25 4.35 0.49; H 9.12 4.49 1.59; C 0.67 9.47 0.80; H 0.62 9.08 1.82; C 3.38 8.23 0.97; H 3.27 8.11 2.06; C 9.37 7.94 1.23; H 9.92 8.47 2.02; C 7.08 1.99 0.97; H 6.88 1.84 2.05; C 6.98 6.18 0.74; H 6.87 5.67 1.72; C 6.27 9.08 1.37; H 5.98 9.57 2.30; C 3.94 1.99 0.55; H 4.19 1.78 1.61; C 1.43 3.51 0.75; H 1.23 3.20 1.79; C 10.27 1.98 1.44; H 10.63 2.38 2.39"}}], "denser_layers": "With 13 copies PET-MAD's relaxations left no such layer: two copies came within bonding distance (32 starts). DFT didn't try that count. So the last row is where the search ended, and a real layer may saturate before or after it.", "whether_the_methods_agree_on_further_copies": {"margin_eV": 0.05, "on_each_member's_sign": {"agree": 5, "disagree": 0}, "on_each_pair's_order": {"agree": 9, "disagree": 0, "too_close_to_tell": 1}}, "doubts": ["Some of these results are doubtful; see the notes after them."], "notes_on_the_results": {"doubts": ["With 12 in the cell, atoms of the slab move by up to 1.1 Å, which the listed structures don't show. So those energies include a lifting of atoms or a rebuilding of the face, which wasn't searched for itself. They can lie several eV a cell above the lowest, so no further copy's energy is listed between such a row and the next."]}, "run_times": ["a search for a fragment's layers with the learned potential PET-MAD (102 atoms): 1,459 s on 16 vCPUs (AMD EPYC).", "anneals by molecular dynamics, and relaxations with a learned potential, and not DFT, 6 runs (74 to 96 atoms): 26 to 57 s each on one shared H100.", "relaxations with a learned potential, and not DFT, 6 runs (74 to 96 atoms): 1 s each on one shared H100.", "rev-vdW-DF2 relaxation of a slab in our DFT code, 25 runs (72 to 96 atoms): 31 to 208 s each on 16 vCPUs (AMD EPYC, Intel Xeon).", "rev-vdW-DF2 single point on a slab in our DFT code, with a search for lower electronic states, 8 runs (72 to 96 atoms): 17 to 655 s each on 16 vCPUs (AMD EPYC, Intel Xeon).", "r²SCAN+rVV10 single point on a slab in our DFT code, with a search for lower electronic states, 7 runs (72 to 96 atoms): 97 to 198 s each on 16 vCPUs (AMD EPYC, Intel Xeon).", "optB88-vdW single point on a slab in our DFT code, with a search for lower electronic states, 7 runs (72 to 96 atoms): 36 to 108 s each on 16 vCPUs (AMD EPYC, Intel Xeon).", "RPBE single point on a slab in our DFT code, with a search for lower electronic states, 7 runs (72 to 96 atoms): 26 to 134 s each on 16 vCPUs (AMD EPYC, Intel Xeon).", "rev-vdW-DF2 force constants of an adsorbate by finite differences in our DFT code, 6 runs (74 to 96 atoms): 123 to 260 s each on 16 vCPUs (AMD EPYC, Intel Xeon)."]}